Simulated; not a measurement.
{"formula": "Mo2C", "space_group": "Pbcn", "property": "dilute substitutional solute", "of": {"solute": "Pd"}, "method": {"name": "r²SCAN supercell, relaxed in a fixed cell and corrected for its strain", "program": "dft", "known_error": "In pure non-magnetic metals, plain r²SCAN missed 22 measured heats of solution by 0.13 eV on average and up to 0.5, 32 changes of volume by 0.6 Å³ and up to 3.8, with transition metals' the worst, and 18 bindings with a vacancy by 0.07 eV and up to 0.2, and all three heats at saturation were 0.3 to 0.7 eV too high; no compound was checked."}, "notes": ["One atom of Pd took the place of one of Mo or C in a supercell of 48 atoms that repeats every 9.3 Å, and the atoms were relaxed in the fixed cell. Each of two unlike sites was calculated.", "No site between the atoms was calculated. Each relaxation kept its starting symmetry, so a lower form with less would have been missed. Zero-point motion and the entropy of vibrations are left out."], "values": {"replaces": "Mo", "heat_of_solution_from_its_element_eV": 1.4, "chemical_potential_of_the_replaced_atom_for_that_heat_from_its_element_eV": -0.08, "heat_of_solution_at_saturation_eV": 1.49, "change_of_volume_Å3_per_solute_atom": 0.6}, "structure": {"cell": {"a": 4.721, "b": 6.053, "c": 5.211}, "sites": [["Mo", "8d", 0.2456, 0.1223, 0.0797], ["C", "4c", 0, 0.3778, 0.25]], "relaxed_in": "r²SCAN", "starting_structure": "a calculated one from the Materials Project"}, "ground_state": {"method": "r²SCAN", "program": "dft", "energy_above_hull_meV_per_atom": 0, "magnetic_order": "none"}, "notes_on_the_results": {"notes": ["Its heat of solution on Mo is 1.40 eV, counted from fcc Pd (space group Fm-3m, ferromagnetic in r²SCAN, unlike the real metal; the moments lower it by about 10 meV per atom). That is for the growth of the host that favours the solute most, with a chemical potential, counted from the element at 0 K, of −0.08 eV for Mo, in equilibrium with solid MoC from the Materials Project. It would be 4.97 eV on C, in the growth that favours each. So those differences aren't site preferences. In a growth in which the host is poorest in Mo, the Pd prefers the site of Mo to that of C by 3.73 eV. In a growth in which the host is poorest in C, the Pd prefers the site of Mo to that of C by 3.49 eV. At saturation the heat on Mo is 1.49 eV, with chemical potentials, counted from the elements at 0 K, of −0.09 eV for Pd and −0.08 eV for Mo, in equilibrium with solid MoC from the Materials Project and solid MoPd₈ from Alexandria. That heat depends on how stable solid MoPd₈ really is, for which only a predicted structure was used. The higher that is, the less dissolves.", "Relaxing moves the nearest atoms: 3 C by 0.03 Å outwards on average. By the cell's stress and the host's bulk modulus, each atom of Pd would swell the crystal by 0.6 Å³, or 5% of a mean atom's volume. The Pd has next to no moment."]}, "run_times": {"this_property": ["Choice of a supercell: 1 s on 16 vCPUs (Intel Xeon).", "r²SCAN single point (12 atoms, 1,024 k-points): 49 s on 4 vCPUs (Intel Xeon Platinum 8259CL).", "r²SCAN single point, 6 runs: from 7 s (12 atoms, 1,024 k-points) to 4.3 min (48 atoms, 256 k-points) on 16 vCPUs (AMD EPYC), summing to 9.7 min.", "r²SCAN relaxation in a fixed cell, 4 runs (48 atoms, 3×3×3 k-mesh): from 39 s (4 steps) to 77 s (10 steps) on 16 vCPUs (AMD EPYC), summing to 3.6 min.", "Together these used 3.6 vCPU-hours.", "Its runs, timed or not, include those on the perfect crystal, but not any shared ones behind its elements' energies and its competing phases."]}}